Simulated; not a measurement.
{"material": "amorphous Sb₅₉Te₃₀S₁₁", "family": "selector and phase-change alloys", "design": {"base": "Sb", "second": "S", "second_percent": 11, "third": "Te", "third_percent": 30, "fourth": null, "fourth_percent": 0}, "nominal_atomic_percent": {"S": 11.0, "Sb": 59.0, "Te": 30.0}, "method": "A learned potential (a NEP) cooled 6 melts of about 100 atoms (starting temperature 1200 K) at 0.7 to 2.1 K/ps, under 0.3 GPa, and another, PET-MAD, annealed them. r²SCAN+rVV10 then relaxed each glass's atoms and volume at 0 K. The melts were cooled under a load, which was chosen to bring six trial glasses near their measured densities. So fast a quench leaves more disorder than a real glass has, and the composition may really crystallise or unmix. The cells were relaxed in r²SCAN+rVV10 at one k-point, without spin, first by VASP and then more tightly by our DFT code, which moved a cell's atoms by up to 1.08 Å. The density, the neighbours, the spectrum and HSE06's levels are our DFT code's, of the cells as it left them. The moduli, the formation energy and any dielectric constant are VASP's, of the cells as VASP had left them. A cell counts as relaxed if no force is over 0.15 eV/Å. A learned potential proposes how the ions follow a strain or a field, and directions in which it slides are pinned. That can leave one cell's modulus a fifth too high. The moduli are Voigt's averages, an upper bound. Neighbours are counted within 0.4 Å of the sum of their covalent radii but not across four-membered rings, and their means are over the atoms. The mean bond length averages each kind of bond's median. The formation energy is from the elements' crystals and molecules, whose runs had their own cutoff and k-meshes, with no correction. The electrons' responses are plain r²SCAN's. The spectrum is our DFT code's, of independent electrons on a 2×2×2 mesh, with the empty bands raised by HSE06's shift. Tauc's line is fitted where α is 100,000 to 400,000 per cm. The index is at 1550 nm, from that spectrum alone. The index leaves out the defects' absorption, below the Tauc gap or under 0.25 eV in r²SCAN. A nearly gapless cell's index can be a fifth from the others'. The gap between a cell's HSE06 levels is left out where its gap at Γ in r²SCAN+rVV10 is under 0.25 eV, as such a cell may have a lower state with spin. In plain r²SCAN the mean gap of the cells whose HSE06 gaps are given is 0.52 eV at Γ, but 0.26 eV on the spectrum's mesh, so a gap at Γ can overstate a cell's band gap.", "check_against_measurements": {"summary": "Against measurements on chalcogenide films and glasses, this method's mean error, and its root-mean-square error in a change, were: density 3% low and 4% (32 cases, and 1 with no value); Young's modulus 14% low and 20% (32 cases); index 7% high and 11% (18 cases); dielectric constant κ 4% high and 24% (8 cases, and 2 with no value); Tauc gap 22% low and 29% (27 cases). Over amorphous materials of all sorts, they were 1% high and 2% for 50 bond lengths, and 1% high and 13% for 53 coordination numbers. Between like materials the Tauc gap did no better than predicting no change. There were too few cases to judge dielectric constant κ. No formation energy or thermal conductivity was compared. The check didn't have our DFT code's relaxation, spectra and levels, so the errors with those are untested.", "properties": {"density": {"bar": "met", "least_change_taken_as_resolved": "10%"}, "Young's modulus": {"bar": "missed, with an error in a change of 20%, against a bar of 13% and 44% for predicting no change", "least_change_taken_as_resolved": "22%"}, "refractive index": {"bar": "missed, with an error in a change of 11%, against a bar of 3.5% and 22% for predicting no change", "least_change_taken_as_resolved": "13%"}, "mean bond length": {"bar": "missed, with an error in a change of 2.7% among films, against a bar of 2% and 22% for predicting no change", "least_change_taken_as_resolved": "4%"}, "mean coordination number": {"bar": "missed, with an error in a change of 13% (15% among films), against a bar of 10% and 69% for predicting no change", "least_change_taken_as_resolved": "17%"}}, "failed": {"Tauc gap, between like materials": "an error in a change of 29%, against a bar of 9% and 24% for predicting no change"}}, "caution": "Some of these results are doubtful; see the notes after them.", "density_g_per_cm3": {"mean": 5.766, "standard_error": 0.052, "cells": 5}, "youngs_modulus_gpa": null, "refractive_index": {"mean": 5.372, "standard_error": 0.195, "cells": 5}, "tauc_gap_ev": {"mean": 0.446, "standard_error": 0.084, "cells": 5}, "mean_coordination": {"mean": 2.766, "standard_error": 0.041, "cells": 5}, "mean_bond_length_angstrom": {"mean": 2.831, "standard_error": 0.008, "cells": 5}, "formation_energy_ev_per_atom": {"mean": 0.016, "standard_error": 0.003, "cells": 5}, "reuss_lower_bound_on_youngs_modulus_gpa": null, "neighbours": {"S": {"Sb": {"number": 2.109, "median_distance_angstrom": 2.505}}, "Sb": {"S": {"number": 0.395, "median_distance_angstrom": 2.505}, "Sb": {"number": 1.714, "median_distance_angstrom": 2.923}, "Te": {"number": 1.092, "median_distance_angstrom": 2.876}}, "Te": {"Sb": {"number": 2.14, "median_distance_angstrom": 2.876}}}, "spectrum": {"note": "Near and below the gap it includes the defect states that so fast a quench leaves. There one cell's transition can dominate, and so coarse a mesh can exaggerate it. Points that those lowest transitions dominate are left out.", "photon_energy_ev": [0.9, 1.4, 1.9, 2.4, 2.9, 3.4], "epsilon_2": [11.703, 19.052, 22.508, 22.536, 20.622, 17.541]}, "each_cells_hse06_gap_between_levels_at_gamma_ev": [null, 0.597, 0.958, 0.561, 0.797], "hse06_shift_of_the_spectrum_ev": 0.228, "each_cells_refractive_index": [5.311, 5.751, 4.858, 5.859, 5.082], "notes_on_the_results": {"why_null": "Values of youngs_modulus_gpa and reuss_lower_bound_on_youngs_modulus_gpa that aren't known to be sound are left out.", "remarks": ["2 of the 6 melts showed Bragg peaks at first, and ended amorphous only when cooled again, faster.", "1 of the 6 melts ended with crystallites or stacked layers, and is left out.", "Cell 1 gave no response to a field. As VASP had left it, its gap in r²SCAN is under 0.25 eV, which is too narrow for a finite field.", "Cell 2 gave no response to a field. The electrons didn't reach self-consistency.", "Cell 3 gave no response to a field. As VASP had left it, its Born charges missed their sum rule by over 0.1 e an atom, as a stalled run's can, and it is left out.", "Cell 4 gave no response to a field. As VASP had left it, its Born charges missed their sum rule by over 0.1 e an atom, as a stalled run's can, and it is left out.", "HSE06's highest filled and lowest empty levels at Γ may be a defect's.", "HSE06's shift is how much further apart it puts the six levels on each side of the gap, on average, than r²SCAN does.", "Tauc's line is fitted to the cells' mean r²SCAN spectrum of independent electrons, raised by HSE06's shift, where α is 100,000 to 400,000 cm⁻¹.", "The cells that have a spectrum have a mean density of 5.766 g/cm³.", "These cells' mean spectrum absorbs at the index's wavelength (α is about 80,000 cm⁻¹), so that figure is the real part."]}, "run_times": ["melt and quench on a learned NEP in LAMMPS, and an anneal on PET-MAD-S 1.6, 6 runs (99 to 101 atoms): 799 to 2,328 s each on 4 vCPUs (AMD EPYC).", "r²SCAN+rVV10 relaxation in our DFT code, 5 runs (99 to 101 atoms): 63 to 158 s each on 8 vCPUs (AMD EPYC).", "r²SCAN optical spectrum and HSE06 levels in our DFT code, 5 runs (99 to 101 atoms): 124 to 208 s each on 16 vCPUs (AMD EPYC, Intel Xeon)."]}